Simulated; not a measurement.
{"formula": "Y4C2Sb", "space_group": "Cmcm", "property": "magnetic ground state among collinear orders", "method": {"name": "r²SCAN", "program": "dft", "known_error": "On metals with no moment on V to Ni or in an f shell in our tests, it told rightly whether a magnet has a net moment or is an antiferromagnet in 4 of 7, gave moments to 7 of 18 that have no magnetic order, and made weak magnets' moments several times too large. Its competing phases and elements may have used any of our builds. Put on one zero, their energies agreed within 0.13 meV per atom in nine of ten, but about one magnetic run in fifty ended in another state."}, "notes": ["The moments are spins alone, and a site's is that within a sphere whose radius is about 0.4 of its atom's shortest bond.", "A label such as Y2 counts that element's sites, in the structure's order.", "The values leave out spin–orbit coupling."], "caution": "Some of these results are doubtful; see the notes after them.", "structure": {"cell": {"a": 3.843, "b": 12.333, "c": 12.814}, "sites": [["Y", "4a", 0, 0, 0], ["Y", "4c", 0, 0.4202, 0.25], ["Y", "8f", 0, 0.2613, 0.603], ["C", "8f", 0, 0.3638, 0.0583], ["Sb", "4c", 0, 0.1106, 0.25]], "relaxed_in": "r²SCAN", "starting_structure": "a calculated one from the Alexandria database"}, "values": {"magnetic_order": "antiferromagnetic", "kind_of_order_is_decided_in_this_method": true, "net_moment_μB_per_formula_unit": 0.0, "site_moments_μB": {"Y2": [0.11, -0.11], "Y3": [0.03, -0.03]}, "list_of_orders": [{"order": "the ground state's order (spins opposed in all of the Y2–Y2 pairs at 6.45 Å and none at 6.69 Å)", "energy_meV_per_magnetic_atom": -10.2}, {"order": "spins opposed in all of the Y2–Y2 pairs at 6.45 Å and half at 6.69 Å", "energy_meV_per_magnetic_atom": -6.7}, {"order": "spins opposed in all of the Y2–Y2 pairs at 6.45 Å and all at 6.69 Å", "energy_meV_per_magnetic_atom": -3.4}, {"order": "spins opposed in none of the Y2–Y2 pairs at 6.45 Å and all at 6.69 Å", "energy_meV_per_magnetic_atom": -1.4}, {"order": "parallel spins", "energy_meV_per_magnetic_atom": 0}]}, "ground_state": {"method": "r²SCAN", "program": "dft", "energy_above_hull_meV_per_atom": 7}, "notes_on_the_results": {"notes": ["By their coarse meshes of k-points, the list's energies can be several meV off.", "Spins are parallel out to 3.84 Å, and opposed in all of the Y2–Y2 pairs at 6.46 Å and in none at 6.70 Å. Each spin is spread over several atoms or lies between them. The spin density's absolute value adds up to 0.83 μB per formula unit, and the moments within atomic spheres, without their signs, to 0.17. The state that counts as parallel spins has a net moment of 1.00 μB per formula unit. DFT often gives a metal weak moments that the real one lacks, so this one's may not be real.", "This is the lowest state found from 17 collinear starts. The list's distances and energies, per magnetic atom, are from rougher runs with fewer k-points, on the structure relaxed from parallel spins. With the two compared states relaxed and with the full k-points, this state lies 12.5 meV per magnetic atom below parallel spins. Most of the moment lies outside the spheres of the atoms that count as magnetic, so these energies aren't couplings between those atoms' spins. The list leaves out the starts that lost their opposed spins, or that were compared only on other k-points, and some higher states. The atoms that count as magnetic here are 1/4 of the Y."]}}